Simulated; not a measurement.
{"material": "amorphous LaAlO₃", "defect": "Co in place of Al", "method": "These results are calculated by density functional theory, in the hybrid HSE06 unless a key names another functional. The film is modelled by 6 periodic cells, with no surface, which were chosen from 8 for a low energy and a wide gap. First the learned potential PET-MAD-S 1.6 quenched them from the melt at about 60 K/ps, with springs to keep hot anions from pairing. r²SCAN then aged each by keeping whichever of over 100 local disturbances lowered it, and r²SCAN+rVV10 relaxed it to zero stress. Plain r²SCAN then relaxed its atoms once more. Each site is a random Al atom of a cell. The film only relaxes about the defect, and isn't melted or annealed with it, so an impurity that was there during growth may be bonded otherwise. Our plane-wave PAW DFT code relaxed each charge at fixed volume and spin, first in r²SCAN (500 eV) from distorted starts and from the neighbouring charges' structures, and then in HSE06 (450 eV) from the best of those, at the k-point (¼, ¼, ¼), with Γ too for the band edges. Spin–orbit coupling and zero-point motion are left out. Charged cells have Kumagai and Oba's correction, and vertical levels that of Gake et al., both in our own code, with the film's dielectric constants from perturbation theory in r²SCAN, at Γ in one to three of its cells.", "known_error": "In our tests, mostly on vacancies, H and main-group guests in oxides and nitrides, a site's thermodynamic level in HSE06 moved by 0.05 eV in VASP at the same structures (root mean square), by 0.2 in a cell four times as large, and by 0.2 with 60% more starts, which moved a mean of six sites by 0.1. Most hardly moved, and a few by 1 eV or more. Those starts moved HSE06's vertical levels by 0.4 eV, and formation energies in both HSE06 and r²SCAN by 0.2, apart from two sites in Si₃N₄. Where we compared them, HSE06's gaps of such cells lay from about 1.5 eV under measured ones (SiO₂ and AlN) to about 1 over (Nb₂O₅), so whether a level near an edge is in a real film's gap isn't settled.", "check_against_measurements": "In HSE06, eleven vertical levels in amorphous oxides were 0.9 eV from measured absorption, photoemission and detrapping energies (root mean square), which misses our bar of 0.6, though an absorption also has the attraction that these leave out. The error in a change was 1.2 eV, against 2.1 for predicting none. HSE06's thermodynamic levels in two silicate glasses failed against redox potentials in melts: under 80% of pairs were in order, and changes were worse than predicting none. A melt compensates each charge and these cells don't, and the errors follow the defect's charge, by about 1 eV for each unit.", "definitions": "A level is the Fermi level at which two relaxed charges are equal in energy, whatever barrier lies between them. A vertical level keeps the atoms of its first charge, and has no attraction between electron and hole. Each method's edges are its own highest filled and lowest empty levels of the same cell with nothing added. They can be tail states, and they and the film's own traps can lie on the miscoordinated atoms that a fast quench leaves. U is the level at which a charge gains an electron less that at which it loses one. It is given only at sites where every carrier is on or beside the defect, and the spin on the Co changes in both steps with no bond between anions made or broken, so its mean needn't be the difference of the mean levels. A carrier counts as spread if under about half of it lies in a sphere of 15 atoms' volume. So small a cell can't hold a shallow, hydrogen-like state. A state with no unpaired electron is spin-restricted. Each method has its own state of each charge, which is the lowest that it found, except that one with a spread carrier has to be 0.7 eV lower to count, and one with a carrier trapped elsewhere 0.5 eV. Charges that weren't tried can be lower, as the film itself can trap further carriers. A bond is any contact within 0.45 Å of the covalent radii's sum that no third atom bridges at over 80°. Formation energies have the Fermi level at the method's own valence edge, and exchange atoms with fcc Co and fcc Al. They leave out what the glass itself gained, where undoing the defect shows a gain. If the Co held all the change, its formal valence would be the charge plus 3. An atom's spin or share is that in its Voronoi cell.", "charges_tried": ["+1", "0", "−1", "−2"], "site": "3 of 6", "place_angstrom": [2.27, 3.76, 0.57], "bonds_of_the_Al_that_was_there_in_r2scan": "O at 1.74, O at 1.74, O at 1.76, O at 1.76 Å", "the_host_cells_atoms_by_number_of_bonds_in_r2scan": {"Al": {"4": 19, "5": 2}, "La": {"6": 5, "7": 14, "8": 1, "9": 1}, "O": {"3": 23, "4": 38, "5": 2}}, "structure_before_relaxing_made_from_the_r2scan_host": {"lattice_angstrom": [[11.332, 0.289, -0.009], [0.288, 11.696, -0.043], [-0.014, -0.048, 11.391]], "positions_angstrom": {"Al1": [4.22, 6.89, 7.41], "Al2": [6.36, 9.76, 7.39], "Al3": [9.14, 10.61, 2.64], "Al4": [6.61, 5.69, 11.42], "Al5": [6.02, 2.15, 4.17], "Al6": [5.39, 3.03, 1.18], "Al7": [9.27, 9.07, 5.25], "Al8": [6.73, 0.78, 8.24], "Al9": [10.69, 9.24, 0.41], "Al10": [2.46, 10.74, 2.76], "Al11": [7.41, 11.11, 5.25], "Al12": [1.83, 2.21, 9.28], "Al13": [9.64, 5.77, 4.71], "Al14": [2.52, 9.67, 0.08], "Al15": [8.37, 2.14, 6.21], "Al16": [7.69, 10.4, 10.29], "Al17": [0.33, 8.42, 3.4], "Al18": [1.83, 5.72, 2.81], "Al19": [10.42, 1.6, 8.35], "Al20": [4.08, 7.48, 1.73], "La21": [7.16, 7.53, 2.71], "La22": [0.74, 7.24, 6.71], "La23": [10.28, 5.28, 1.05], "La24": [4.07, 8.84, 4.82], "La25": [1.41, 10.44, 8.62], "La26": [11.18, 1.09, 0.65], "La27": [5.16, 8.24, 10.09], "La28": [1.58, 6.44, 10.12], "La29": [5.7, 11.02, 2.06], "La30": [7.32, 6.85, 6.57], "La31": [8.86, 7.44, 9.9], "La32": [4.57, 4.0, 8.62], "La33": [3.71, 0.55, 6.22], "La34": [1.33, 3.65, 6.16], "La35": [4.19, 0.34, 10.24], "La36": [10.05, 4.83, 7.87], "La37": [11.36, 0.13, 5.2], "La38": [4.44, 5.01, 4.81], "La39": [2.5, 2.06, 3.14], "La40": [8.19, 2.7, 10.36], "La41": [8.75, 2.63, 3.09], "O42": [0.9, 5.41, 8.15], "O43": [11.14, 5.66, 5.6], "O44": [5.4, 5.62, 7.05], "O45": [6.68, 6.4, 9.81], "O46": [0.99, 8.23, 8.74], "O47": [1.59, 5.32, 1.06], "O48": [2.4, 3.65, 10.2], "O49": [7.17, 2.9, 5.22], "O50": [5.68, 11.31, 8.11], "O51": [2.44, 10.52, 6.48], "O52": [1.12, 2.66, 1.25], "O53": [5.78, 10.42, 5.69], "O54": [2.11, 4.34, 3.9], "O55": [7.66, 9.73, 2.36], "O56": [4.38, 2.38, 4.61], "O57": [1.89, 9.23, 3.41], "O58": [7.91, 9.44, 6.34], "O59": [3.21, 10.84, 1.17], "O60": [9.77, 1.91, 5.15], "O61": [5.22, 8.37, 7.45], "O62": [3.37, 9.92, 9.95], "O63": [4.96, 8.77, 2.56], "O64": [3.75, 3.53, 1.46], "O65": [8.91, 7.47, 4.58], "O66": [0.89, 0.22, 2.89], "O67": [9.0, 2.55, 7.82], "O68": [10.5, 9.46, 2.22], "O69": [1.67, 1.52, 5.32], "O70": [3.71, 6.55, 9.04], "O71": [6.22, 3.98, 11.37], "O72": [3.38, 6.54, 3.02], "O73": [3.4, 4.09, 6.66], "O74": [10.83, 7.5, 11.33], "O75": [9.23, 0.47, 2.06], "O76": [9.17, 9.74, -0.37], "O77": [10.13, 1.41, 10.04], "O78": [1.7, 0.75, 10.23], "O79": [11.07, 11.86, 7.42], "O80": [11.04, 9.12, 5.07], "O81": [8.59, 5.1, 5.97], "O82": [5.89, 6.99, 4.61], "O83": [8.08, 6.33, 0.85], "O84": [9.42, 4.93, 10.08], "O85": [7.49, 0.6, 6.64], "O86": [9.46, 3.07, 0.93], "O87": [0.76, 9.86, 11.37], "O88": [0.43, 2.48, 8.23], "O89": [7.25, 9.23, 8.97], "O90": [6.58, 0.5, 3.95], "O91": [6.18, 2.37, 8.69], "O92": [3.1, 7.04, 6.08], "O93": [3.8, 11.29, 3.76], "O94": [7.56, 0.32, 9.71], "O95": [3.06, 8.03, 0.41], "O96": [5.42, 6.73, 0.87], "O97": [9.02, 10.65, 4.44], "O98": [5.25, 1.35, 0.69], "O99": [0.45, 6.73, 3.13], "O100": [9.46, 4.92, 3.2], "O101": [3.29, 1.79, 8.36], "O102": [9.52, 7.13, 7.76], "O103": [6.15, 10.3, -0.23], "O104": [6.32, 3.06, 2.68], "Co105": [2.27, 3.76, 0.57]}}, "gap_in_hse06_ev": 5.32, "gap_in_r2scan_ev": 4.25, "levels": [{"charges": "+1/0", "above_valence_edge_in_hse06_ev": 0.87, "below_conduction_edge_in_hse06_ev": 4.46, "above_valence_edge_in_r2scan_ev": 0.68}, {"charges": "0/−1", "above_valence_edge_in_hse06_ev": 2.32, "below_conduction_edge_in_hse06_ev": 3.0, "above_valence_edge_in_r2scan_ev": 1.86}, {"charges": "−1/−2", "above_valence_edge_in_hse06_ev": 4.82, "below_conduction_edge_in_hse06_ev": 0.51, "above_valence_edge_in_r2scan_ev": 3.64}], "vertical_levels": [{"from_charge": "+1", "to_charge": "0", "above_valence_edge_in_hse06_ev": 1.94, "below_conduction_edge_in_hse06_ev": 3.38}, {"from_charge": "0", "to_charge": "+1", "above_valence_edge_in_hse06_ev": -0.16, "below_conduction_edge_in_hse06_ev": 5.48, "notes_on_hse06": ["Here it lies within the valence band."]}, {"from_charge": "0", "to_charge": "−1", "above_valence_edge_in_hse06_ev": 3.56, "below_conduction_edge_in_hse06_ev": 1.76}, {"from_charge": "−1", "to_charge": "0", "above_valence_edge_in_hse06_ev": 1.05, "below_conduction_edge_in_hse06_ev": 4.27}, {"from_charge": "−2", "to_charge": "−1", "above_valence_edge_in_hse06_ev": 2.79, "below_conduction_edge_in_hse06_ev": 2.53}], "u_by_charge_in_hse06_ev": {"0": 1.45, "−1": 2.5}, "states_in_hse06": [{"charge": "+1", "unpaired_electrons": 5, "carriers": "on or beside the defect", "lowest_of_the_charges_tried_at_fermi_levels": "below 0.87 eV", "formation_energy_in_r2scan_ev": 4.99, "correction_included_in_hse06_ev": 0.2, "bonds_of_the_added_Co": "O at 1.72, O at 1.77, O at 1.79, O at 1.81 Å", "atoms_with_most_spin": [{"atom": "Co105", "spin": 3.27}, {"atom": "O52", "spin": 0.58, "from_the_added_atom_angstrom": 1.7, "bonds": "Co at 1.72, La at 2.43, La at 2.46 Å"}, {"atom": "O64", "spin": 0.4, "from_the_added_atom_angstrom": 1.8, "bonds": "Co at 1.77, Al at 1.78, La at 2.63 Å"}, {"atom": "O48", "spin": 0.33, "from_the_added_atom_angstrom": 1.8, "bonds": "Co at 1.79, Al at 1.84, La at 2.71, La at 2.97 Å"}], "other_minima": [{"uncorrected_energy_over_this_in_hse06_ev": 0.14, "unpaired_electrons": 3}], "unpaired_electrons_tried_in_either_method": [1, 3, 5], "starts": {"HSE06": 2, "r²SCAN": 21}, "largest_force_ev_per_angstrom": 0.038, "relaxed_positions_of_atoms_that_moved_over_0.15_angstrom": {"O52": [1.29, 2.59, 1.18], "O64": [3.83, 3.66, 1.53], "O98": [5.08, 1.37, 0.75]}}, {"charge": "0", "unpaired_electrons": 4, "carriers": "on or beside the defect", "lowest_of_the_charges_tried_at_fermi_levels": "above 0.87 eV and below 2.32 eV", "formation_energy_in_r2scan_ev": 5.67, "bonds_of_the_added_Co": "O at 1.78, O at 1.85, O at 1.86, O at 1.88 Å", "atoms_with_most_spin": [{"atom": "Co105", "spin": 3.1}, {"atom": "O52", "spin": 0.33, "from_the_added_atom_angstrom": 1.8, "bonds": "Co at 1.78, La at 2.35, La at 2.43, La at 3.17 Å"}, {"atom": "O47", "spin": 0.18, "from_the_added_atom_angstrom": 1.9, "bonds": "Al at 1.81, Co at 1.88, La at 2.59, La at 2.62 Å"}, {"atom": "O64", "spin": 0.18, "from_the_added_atom_angstrom": 1.9, "bonds": "Al at 1.75, Co at 1.86, La at 2.52 Å"}], "unpaired_electrons_tried_in_either_method": [0, 2, 4], "starts": {"HSE06": 1, "r²SCAN": 17}, "largest_force_ev_per_angstrom": 0.027, "relaxed_positions_of_atoms_that_moved_over_0.15_angstrom": {"O64": [3.81, 3.6, 1.58]}}, {"charge": "−1", "unpaired_electrons": 3, "carriers": "on or beside the defect", "lowest_of_the_charges_tried_at_fermi_levels": "above 2.32 eV and below 4.82 eV", "formation_energy_in_r2scan_ev": 7.53, "correction_included_in_hse06_ev": 0.05, "bonds_of_the_added_Co": "O at 1.94, O at 1.94, O at 1.94, O at 1.96 Å", "atoms_with_most_spin": [{"atom": "Co105", "spin": 2.68}], "unpaired_electrons_tried_in_either_method": [1, 3], "starts": {"HSE06": 2, "r²SCAN": 19}, "largest_force_ev_per_angstrom": 0.028, "relaxed_positions_of_atoms_that_moved_over_0.15_angstrom": {"O47": [1.46, 5.44, 1.1], "O48": [2.53, 3.68, 10.0], "O52": [1.0, 2.69, 1.35], "O64": [3.89, 3.66, 1.76], "O98": [5.09, 1.38, 0.71], "O99": [0.44, 6.77, 3.28], "O104": [6.48, 2.91, 2.63]}}, {"charge": "−2", "unpaired_electrons": 2, "carriers": "on or beside the defect", "lowest_of_the_charges_tried_at_fermi_levels": "above 4.82 eV", "formation_energy_in_r2scan_ev": 11.17, "correction_included_in_hse06_ev": 0.31, "bonds_of_the_added_Co": "O at 1.87, O at 1.88, O at 2.04 Å", "atoms_with_most_spin": [{"atom": "Co105", "spin": 1.95}], "other_minima": [{"uncorrected_energy_over_this_in_hse06_ev": 0.08, "unpaired_electrons": 4, "carriers": "some trapped elsewhere in the film"}], "unpaired_electrons_tried_in_either_method": [0, 2, 4], "starts": {"HSE06": 3, "r²SCAN": 19}, "largest_force_ev_per_angstrom": 0.024, "relaxed_positions_of_atoms_that_moved_over_0.15_angstrom": {"Al5": [6.15, 2.04, 4.14], "Al6": [5.42, 3.1, 1.39], "Al15": [8.48, 2.01, 6.19], "La37": [11.55, 0.15, 5.18], "La38": [4.39, 4.98, 4.61], "La39": [2.63, 2.27, 2.96], "La41": [8.95, 2.63, 3.12], "O47": [1.47, 5.45, 1.08], "O48": [2.56, 3.7, 9.88], "O49": [7.37, 2.77, 5.11], "O52": [0.83, 2.81, 1.55], "O56": [4.55, 2.36, 4.66], "O60": [9.93, 1.85, 5.21], "O64": [4.28, 3.94, 2.37], "O69": [1.81, 1.56, 5.21], "O72": [3.29, 6.69, 3.04], "O90": [6.48, 0.33, 4.06], "O98": [4.7, 1.54, 0.89], "O101": [3.28, 1.68, 8.24], "O104": [6.66, 2.58, 2.53], "Co105": [1.79, 3.65, 0.18]}}]}